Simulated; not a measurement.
{"formula": "EuCd2P2", "space_group": "P-3m1", "property": "magnetic ordering temperature, exchange couplings and magnons", "method": {"name": "r²SCAN+U (U = 5.4 eV on Eu) linear response, with a classical Monte Carlo", "program": "The DFT code and UppASD 6.0.2"}, "notes": ["These values belong to the calculated collinear order, which may well not be the real one, and another order would have others.", "The spins are turned slightly, with all the electrons free to relax, and the energy is mapped on E = −Σ J e·e over pairs of unit vectors, so a positive J favours parallel spins.", "The model leaves out anisotropy, which can hold a collinear order against a small gain.", "The Curie–Weiss temperature is much rougher than an ordering temperature, and can have the wrong sign where couplings compete.", "A coupling's neighbours are the number of such pairs that an atom of its first site has, on average.", "The remaining notes are on the crystal's structure and ground state.", "r²SCAN can make the volume of a compound of divalent Eu 5% too small.", "r²SCAN can choose the wrong magnetic order in a metal."], "caution": "Some of these results are doubtful; see the notes after them.", "values": {"curie_temperature_K": null, "mean_field_temperature_K": null, "curie_weiss_temperature_K": 14, "model_keeps_the_order": false, "magnon_bandwidth_meV": null, "mean_spins_with_what_they_induce_μB": {"Eu": 7.0}, "chief_couplings": [{"pair": "Eu–Eu", "distance_Å": 4.34, "neighbours": 6, "J_meV": 0.63}, {"pair": "Eu–Eu", "distance_Å": 7.11, "neighbours": 2, "J_meV": 0.06}, {"pair": "Eu–Eu", "distance_Å": 8.33, "neighbours": 12, "J_meV": 0.02}, {"pair": "Eu–Eu", "distance_Å": 10.34, "neighbours": 6, "J_meV": -0.14}, {"pair": "Eu–Eu", "distance_Å": 10.34, "neighbours": 6, "J_meV": 0.0}]}, "structure": {"cell": {"a": 4.335, "c": 7.112}, "sites": [["Eu", "1a", 0, 0, 0], ["Cd", "2d", "1/3", "2/3", 0.3618], ["P", "2d", "1/3", "2/3", 0.7532]], "relaxed_in": "r²SCAN", "starting_structure": "a calculated one from the Materials Project"}, "measured": ["The measured magnetic order is antiferromagnetic, in an A-type pattern with k = (0, 0, 1/2), by resonant x-ray scattering, at low temperature (Sunko et al., arXiv:2208.05499, 2022).", "The measured Néel temperature is 11 K, from the magnetisation, on single crystals (Kopp et al., npj Quantum Materials, 2026).", "A real order can be non-collinear, or repeat over a longer distance than any of the few arrangements that are calculated."], "ground_state": {"method": "r²SCAN", "program": "dft", "energy_above_hull_meV_per_atom": 0, "magnetic_order": "ferromagnetic", "kind_of_order_is_decided_in_this_method": false}, "notes_on_the_results": {"notes": ["Europium's couplings are weak, so they can be sensitive to the PAW data, to the U, and to the orbitals on which that acts, which here are orthogonalised pseudo-atomic ones.", "In this calculation it is an insulator.", "All of one atom's couplings add up to: Eu +3.72 meV. The model fades them out between 7 and 14 Å, and each sum is of the faded ones, though the chief couplings are given whole.", "Cooled in UppASD, the model ends in another collinear order, 0.06 meV per spin below this order. That gain is 3.3% of the cooled state's energy. In that state the Eu–Eu pairs at 8.33 Å that are parallel in this order have a mean cosine of −1.00, and the Eu–Eu pairs at 10.34 Å that are parallel in this order have a mean cosine of −1.00.", "In a classical Monte Carlo (UppASD) the cooled state orders at 9.0 K, against 15 K in mean field. Since that state isn't the collinear order that was calculated, neither of its temperatures is given as a value. Couplings from small turns may not hold so far from the calculated order, so they suggest only that turning some spins would lower it.", "The response is on a k-mesh of 288 points, with a smearing of 0.05 eV.", "The remaining notes are on the crystal's structure and ground state.", "The magnetic order is undecided, since the lowest states are too close to rank with confidence.", "r²SCAN puts europium's filled 4f states too high, which often closes a gap, and then makes its magnetic order unreliable. In that functional the crystal's electrons nearly fill whole bands, so the real one may well be a semiconductor."]}, "run_times": {"this_property": ["r²SCAN+U single point (5 atoms, 144 k-points, spin-polarised, light settings): 18 s on 4 vCPUs (Intel Xeon).", "r²SCAN+U single point with exchange couplings (5 atoms, 288 k-points, spin-polarised): 4.2 min on 4 vCPUs (Intel Xeon).", "UppASD, classical Heisenberg Monte Carlo temperature scan with the model's ground state (1 spin and 49 couplings per cell, supercells of some thousands of spins): 2.9 min on 2 vCPUs (Intel Xeon).", "Together these used 24 vCPU-minutes."]}}